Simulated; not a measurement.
{"formula": "Rb2KPbF8", "space_group": "P2/m", "property": "Bader charges", "method": {"name": "r²SCAN, with Bader's analysis of the density", "program": "our DFT code", "known_error": "In our tests on over 100 crystals, our DFT code's and VASP's mean charges of an element differed by 0.01 e in the median, and by about 0.3 e at most, in perchlorates, where our DFT code's match a calculation with all the electrons."}, "notes": ["Sites are numbered by element in the order of the structure's list, and are given only where an element's atoms differ by 0.05 e or more.", "A Bader charge is not an oxidation state: in a salt it's usually smaller, and in an alloy it also counts how the atoms share the space.", "Our own script averages the atoms' charges, and gives any maximum of the density on a bond between two like atoms of a non-metal or metalloid to those atoms.", "The values leave out spin–orbit coupling.", "The remaining notes are on the crystal's structure and ground state.", "Where the moments lie on non-metals, the gap in r²SCAN can be far narrower than a hybrid functional's.", "r²SCAN can choose the wrong magnetic order, or give one to a crystal that really has none."], "caution": "The crystal's structure or ground state is in some doubt; see the notes after the results.", "values": {"mean_charges_e": {"Rb": 0.92, "K": 0.91, "Pb": 2.49, "F": -0.66}, "charges_of_unlike_sites_e": {"F1": -0.46, "F2": -0.71, "F3": -0.73}, "mean_basin_volumes_Å3": {"Rb": 25.9, "K": 19.9, "Pb": 13.2, "F": 17.0}}, "structure": {"cell": {"a": 4.975, "b": 8.099, "c": 5.867, "beta": 95.9}, "sites": [["Rb", "2i", 0, 0.2569, 0], ["K", "1g", 0.5, 0, 0.5], ["Pb", "1h", 0.5, 0.5, 0.5], ["F", "2m", 0.0109, 0, 0.6686], ["F", "2n", 0.125, 0.5, 0.311], ["F", "4o", 0.4213, 0.3066, 0.7207]], "relaxed_in": "r²SCAN", "starting_structure": "a calculated one from the Alexandria database"}, "ground_state": {"method": "r²SCAN", "program": "our DFT code", "energy_above_hull_meV_per_atom": 50, "magnetic_order": "ferromagnetic", "kind_of_order_is_decided_in_this_method": false}, "notes_on_the_results": {"notes": ["The basins leave out 6% of the cell, where the density is under 0.001 electrons per bohr³.", "The remaining notes are on the crystal's structure and ground state.", "The magnetic order is undecided, since the lowest states are too close to rank with confidence."]}, "run_times": {"this_property": ["Our DFT code, r²SCAN single point with Bader charges (12 atoms, 192 k-points, spin-polarised): 27 s on 16 vCPUs (Intel Xeon)."]}}